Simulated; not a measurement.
{"title": "HI turning OH into H₂O, on AlN(10-10), with one OH on each top Al and one H on each top N", "sort": "an anion's removal by an acid", "process": "chemical etching, by neutral molecules or atoms in a vacuum, with no ions, light or solvent", "equation": "*Al + *OH + HI(g) → *Al–I + H₂O(g)", "notation": "A star marks an atom that is bound to the rest of the solid, a dot a dangling bond, and (g) one molecule or atom in the gas.", "surface": "AlN(10-10), with one OH on each top Al and one H on each top N.", "molecules": ["HI, hydrogen iodide"], "series": [{"series": "A molecule parts over two of the surface's atoms (the proton's relay: none; the surface: AlN(10-10), with one OH on each top Al and one H on each top N; the atoms to which its halves are drawn: Al and OH)", "what_changes": "the etchant", "here": "HI"}, {"series": "A molecule parts over two of the surface's atoms (the etchant: HI; the proton's relay: none; the atoms to which its halves are drawn: a cation and OH)", "what_changes": "the surface and its site", "here": "AlN(10-10), with one OH on each top Al and one H on each top N; Al and OH"}], "method": {"slab": "The slab was cut from the bulk crystal, with 4 bilayers and the same ending on its back. That and the lowest 2 bilayers are held. The best arrangements from annealing with the learned potential PET-MAD-S were at most 0.01 eV lower in DFT. For this record DFT relaxed all but the 66 held atoms of the slab's 132 (Al₄₈N₄₈H₂₄O₁₂), in a periodic cell of 10.56 by 9.95 Å at 118° (0.93 nm²) that is 27.5 Å high. The cell's sides and the held atoms' places were set beforehand, with our DFT code, another plane-wave PAW code.", "dft": "Plane-wave PAW DFT in VASP 6.6.1, with a cutoff of 500 eV, the Γ point alone, Gaussian smearing of 0.01 eV and a dipole correction. Each gas is one molecule in a box, at the same cutoff. The PAW datasets are VASP's Al, H_GW, I, N_GW_new and O_GW_new, whose projectors are applied in real space on slabs. Structures were converged on r²SCAN+rVV10's own forces, to 0.03 eV/Å unless a doubt says otherwise, by our optimiser, in which a learned potential only chooses the next point. Each energy is then a single point from a fresh start, with its total moment held at a whole number. Where a closed shell on a slab had orbitals that polarise easily, or a narrow gap, a start with opposed moments was tried too, and a triplet if that won, if the gap was narrow or, in r²SCAN+rVV10, if one atom had filled and empty levels close together. A molecule with a small gap was tried at other total moments. Other methods began from r²SCAN+rVV10's moments, and on a slab kept an open shell's total. The lowest state is given, and that search can miss a lower one. The values in HSE06-D3(BJ), rev-vdW-DF2 and RPBE are such single points on r²SCAN+rVV10's structures, and not those methods' own minima or saddles. RPBE has no dispersion term, so can put a state that dispersion binds, as it does a large adsorbed molecule, far too high. Short launches in RPBE start each run, seed its spins, and print the charges of r²SCAN+rVV10's orbitals, which they then hold still. Their energies and forces, of which VASP can warn, aren't used. HSE06's exact exchange is on VASP's coarser grid (PRECFOCK = Fast), which by an estimate puts about 1% of such cases off by 0.02 to 0.05 eV, or over 10% of a small value.", "search": "Paths were searched with the potential PET-MAD (PET-MAD-S 1.6, learned from r²SCAN without spin), with D3(BJ) added. From 3 choices of reacting atoms it relaxed 175 poses with the bonds half made, tried to climb from 25 of them to saddles, and drove the bonds from 16 other starts, and found 13 paths, repeats included. The choices were of these sorts: over two bonded atoms; over two atoms that aren't bonded. 5 of the lowest paths were then tried in DFT. The record gives one that runs downhill from the gas if there is one, and otherwise the lowest, preferring those without side reactions. A lower path, or another reaction altogether, may exist. Any barrier between the gas and the path's start wasn't searched for in DFT. Beside those counts, a second search from 34 new starts, with another learned potential, offered DFT two further paths. The lowest product was also sought by a second search, from new starts.", "zero_point_terms": "They are harmonic, from the vibrations of 15 atoms at and around the reacting bonds, with all the others held. DFT's are from central differences of 0.03 Å, which soften the turning of an X–H, so that a free H₂'s or HF's reads up to about 200i cm⁻¹. "}, "known_errors": ["This sort of step hasn't been checked against measurements. Where 17 saddles from the same search were set against experiments, mostly for small molecules on silicon and metals, r²SCAN+rVV10's energy from the gas was off by 0.38 eV on average (70% of their mean size), and too low in 16. These checks, and any counts of repeated searches, are from calculations in our DFT code, another code. The quickest 26 of 28 steps that were searched afresh in both codes had the same sort of outcome, though in one a search found only a part of the path. Their r²SCAN+rVV10 barriers and other energies differed by a mean 0.018 eV (under 2%), and by at most 0.05 eV but for two reaction energies (0.13 and 0.28 eV), whose searches probably found different products. The other 2 weren't compared.", "In a random 44 steps with a whole barrier, a harder search from another seed moved that by a mean 0.04 eV (3%), and lowered no highest saddle by over 0.05 eV, but in two it found only a barrier 0.3 or 0.5 eV (5 or 48%) higher. Of eight with a partial or stray path, it lowered one by 1.05 eV (75% of those barriers' mean). Of 11 with no barrier, it gave a saddle in one. ", "Energies are electronic ones, extrapolated to no smearing, with no zero-point, thermal or entropy terms and no spin–orbit coupling. They hold for this slab and coverage, and the slab's size wasn't varied for this case."], "doubts": ["Some of these results are doubtful; see the notes after them."], "reacting_bonds": {"mechanism_searched": "The molecule's I goes to Al. Its H goes to OH, which leaves as H₂O.", "site_and_mechanism": "over two atoms that aren't bonded", "bonds_to_form": ["Al85–I133", "O101–H134"], "bonds_to_break": ["I133–H134"], "bonds_free_to_break_or_stay": ["O101–Al87"]}, "outcome": "No saddle was found. The atoms were dragged into the product's bonding, and fell out of it when they were let go. So as far as it was followed, the step needs only the rise to the products apart. The rest of the way to the gas wasn't calculated.", "values": [{"quantity": "rise with no saddle", "definition": "The energy of the products apart less that of the path's start. r²SCAN+rVV10 found no saddle on the way. The other methods didn't test for one.", "eV": {"r²SCAN+rVV10": 0.89, "HSE06-D3(BJ)": 0.71, "rev-vdW-DF2": 0.75, "RPBE": 0.32}, "agreement": "The slab's 3 methods with dispersion span 0.18 eV, or 20% of r²SCAN+rVV10's value.", "zero_point_term_to_add_eV": {"r²SCAN+rVV10": -0.07}}, {"quantity": "reaction energy", "definition": "The energy of the products apart less that of the reactants apart. It's negative where the step releases energy. The surface after was relaxed from this path's end, and may not be in its lowest form.", "eV": {"r²SCAN+rVV10": -0.01, "HSE06-D3(BJ)": -0.32, "rev-vdW-DF2": -0.04, "RPBE": 0.15}, "agreement": "The slab's 3 methods with dispersion agree on the sign, and span 0.31 eV.", "zero_point_term_to_add_eV": {"r²SCAN+rVV10": 0.06}}], "states": {"about": "All of these are r²SCAN+rVV10's, unless a key names another method. An atom's number is its place in the cell, and a bonded neighbour is any atom within about 1.3 times the sum of the covalent radii, which at a saddle can be a mere contact. Energies count from the surface before the step, with any arriving gas far away. Stiff vibrations are the harmonic ones above 1300 cm⁻¹, of the atoms around the reacting bonds alone. A slab's gap and edges are those of the whole thin slab at its k-points, surface states and underside included, so they aren't the material's own. Where a molecule has no bound empty level, its LUMO is a state of its box. The dipole is the whole cell's, and is positive where its positive end is on top. Bader's charges are from VASP's smooth valence density, in basins that critic2 found, and in tests lay up to 0.23 e from those of our DFT code (about 6% of Si's, and 10% of H's). ", "in_order": [{"state": "the surface before the step", "is": "a minimum", "lengths_Å": {"O101–Al87": 1.74}, "stiff_vibrations_per_cm": [3336, 3339, 3752, 3759], "bonded_neighbours_Å": {"Al85": "O97 1.74, N79 1.89, N81 1.89, N91 1.90", "Al87": "O101 1.74, N81 1.89, N83 1.89, N93 1.90", "O101": "H102 0.97, Al87 1.74"}, "bader_charges_e": {"Al85": 2.43, "Al87": 2.43, "O101": -1.46}, "gap_eV": {"r²SCAN+rVV10": 5.09, "HSE06-D3(BJ)": 5.85}, "band_edges_from_the_vacuum_eV": {"r²SCAN+rVV10": {"highest_filled": -6.95, "lowest_empty": -1.85}, "HSE06-D3(BJ)": {"highest_filled": -7.55, "lowest_empty": -1.69}}, "dipole_e_Å": -0.01}, {"state": "the arriving gas", "is": "a molecule of HI", "lengths_Å": {"I133–H134": 1.61}, "stiff_vibrations_per_cm": [2345], "bonded_neighbours_Å": {"I133": "H134 1.61", "H134": "I133 1.61"}, "bader_charges_e": {"I133": 0.04, "H134": -0.04}, "homo_lumo_gap_eV": {"r²SCAN+rVV10": 5.61, "HSE06-D3(BJ)": 6.2}}, {"state": "the path's start", "is": "a minimum", "energy_eV": -0.9, "lengths_Å": {"Al85–I133": 4.09, "O101–H134": 1.03, "I133–H134": 2.21, "O101–Al87": 1.83}, "stiff_vibrations_per_cm": [1573, 2511, 2729, 3244, 3289, 3531], "bonded_neighbours_Å": {"Al85": "O97 1.73, N79 1.89, N91 1.89, N81 1.91", "Al87": "O101 1.83, N81 1.87, N83 1.87, N93 1.87", "O101": "H102 1.02, H134 1.03, Al87 1.83", "I133": "none", "H134": "O101 1.03"}, "bader_charges_e": {"Al85": 2.43, "Al87": 2.43, "O101": -1.45, "I133": -0.68, "H134": 0.61, "sum over the atoms from the gas": -0.07}, "gap_eV": {"r²SCAN+rVV10": 3.46, "HSE06-D3(BJ)": 4.04}, "dipole_e_Å": -0.57}, {"state": "the path's end", "is": "no minimum, but the point to which the atoms were dragged", "energy_eV": -0.32, "lengths_Å": {"Al85–I133": 3.17, "O101–H134": 0.97, "I133–H134": 2.68, "O101–Al87": 1.87}}, {"state": "the surface after the step", "is": "a minimum", "lengths_Å": {"Al85–I133": 4.0}, "stiff_vibrations_per_cm": [3320, 3326, 3740], "bonded_neighbours_Å": {"Al85": "O97 1.74, N79 1.88, N91 1.89, N81 1.91", "Al87": "N93 1.88, N83 1.88, N81 1.89, I133 2.57", "I133": "Al87 2.57"}, "bader_charges_e": {"Al85": 2.43, "Al87": 2.36, "I133": -0.72}, "gap_eV": {"r²SCAN+rVV10": 4.65, "HSE06-D3(BJ)": 5.32}, "band_edges_from_the_vacuum_eV": {"r²SCAN+rVV10": {"highest_filled": -6.84, "lowest_empty": -2.19}, "HSE06-D3(BJ)": {"highest_filled": -7.36, "lowest_empty": -2.03}}, "dipole_e_Å": -0.2, "other_bonds_since_the_reactants": "Al87–I133 formed"}, {"state": "the leaving gas", "is": "a molecule of H₂O", "lengths_Å": {"O101–H134": 0.96}, "stiff_vibrations_per_cm": [1634, 3780, 3883], "bonded_neighbours_Å": {"O101": "H102 0.96, H134 0.96", "H134": "O101 0.96"}, "bader_charges_e": {"O101": -1.24, "H134": 0.62}, "homo_lumo_gap_eV": {"r²SCAN+rVV10": 7.19, "HSE06-D3(BJ)": 7.95}}]}, "structures": {"about": "Positions in Å of the reacting groups and the atoms that hold them, with the vacuum along +z. The minima and saddles are r²SCAN+rVV10's. The slab is periodic in its plane, so two bonded atoms may be printed a cell apart.", "the path's start": "N79 -3.24 6.06 16.22; N81 -0.49 7.52 16.27; N83 2.25 8.99 16.23; Al85 -2.15 7.27 17.18; Al87 0.61 8.78 17.10; N91 -3.02 8.95 17.08; N93 -0.28 10.43 17.08; O97 -2.00 6.58 18.76; O101 1.14 8.44 18.82; H102 2.03 8.89 19.04; I133 -1.38 9.44 20.57; H134 0.43 8.70 19.53", "the surface after the step": "N79 -3.25 6.05 16.23; N81 -0.50 7.52 16.27; N83 2.24 8.98 16.28; Al85 -2.17 7.27 17.17; Al87 0.59 8.78 17.16; N91 -3.02 8.96 17.07; N93 -0.30 10.44 17.06; O97 -2.14 6.61 18.78; I133 0.79 8.28 19.67"}, "notes_on_the_results": {"doubts": ["The path's start is a minimum at -0.90 eV in r²SCAN+rVV10, in which I133–H134 parted already. No saddle was located for that, and the path covers only the way on from there."]}, "run_times": ["search for the step's paths with the learned potential PET-MAD and D3(BJ) (134 atoms): 3,014 s on 16 vCPUs (AMD EPYC).", "starts for a second search with the learned potential PET-MAD and D3(BJ) (134 atoms): 372 s on 8 vCPUs (AMD EPYC).", "searches for saddles and their ends with a learned potential, and not DFT (134 atoms): 44 s on one shared H100.", "single points on a second search's paths with the learned potential PET-MAD and D3(BJ) (134 atoms): 118 s on 4 vCPUs (Intel Xeon).", "r²SCAN+rVV10 relaxation in VASP, with the learned potential PET-MAD choosing the steps, 6 runs (131 to 132 atoms): 260 to 834 s each on 32 vCPUs (AMD EPYC, Intel Xeon).", "r²SCAN+rVV10 single point in VASP, after a rough start in RPBE, 8 runs (131 to 134 atoms): 210 to 388 s each on 32 vCPUs (AMD EPYC, Intel Xeon).", "r²SCAN+rVV10 relaxation of a molecule in VASP, with the learned potential PET-MAD choosing the steps, 2 runs (2 to 3 atoms): 52 to 105 s each on 8 vCPUs (AMD EPYC, Intel Xeon).", "r²SCAN+rVV10 single point of a molecule in VASP, after a rough start in RPBE, 2 runs (2 to 3 atoms): 68 to 125 s each on 8 vCPUs (AMD EPYC, Intel Xeon).", "r²SCAN+rVV10 search for saddles and their ends in VASP, with the learned potential PET-MAD choosing the steps (134 atoms): 12,039 s on 32 vCPUs (AMD EPYC).", "search for the lowest product with the learned potential PET-MAD and D3(BJ) (134 atoms): 196 s on 16 vCPUs (Intel Xeon).", "first guesses at the step's saddles with the learned potential PET-MAD and D3(BJ) (134 atoms): 236 s on 16 vCPUs (AMD EPYC).", "relaxations with a learned potential, and not DFT (131 atoms): 20 s on one shared H100.", "checks of the proposed structures with the learned potential PET-MAD and D3(BJ) (134 atoms): 31 s on 8 vCPUs (AMD EPYC).", "relaxations with the learned potential PET-MAD and D3(BJ) (131 atoms): 33 s on 8 vCPUs (AMD EPYC).", "rev-vdW-DF2 single point in VASP, after a rough start in RPBE, 4 runs (131 to 134 atoms): 122 to 414 s each on 16 vCPUs (AMD EPYC, Intel Xeon).", "RPBE single point in VASP, after a rough start in RPBE, 4 runs (131 to 134 atoms): 127 to 224 s each on 16 vCPUs (AMD EPYC).", "HSE06-D3(BJ) single point in VASP, after a rough start in RPBE, 4 runs (131 to 134 atoms): 254 to 353 s each on 32 vCPUs (AMD EPYC).", "rev-vdW-DF2 single point of a molecule in VASP, after a rough start in RPBE, 2 runs (2 to 3 atoms): 33 to 38 s each on 8 vCPUs (AMD EPYC).", "RPBE single point of a molecule in VASP, after a rough start in RPBE, 2 runs (2 to 3 atoms): 17 to 19 s each on 8 vCPUs (AMD EPYC).", "HSE06-D3(BJ) single point of a molecule in VASP, after a rough start in RPBE, 2 runs (2 to 3 atoms): 25 to 26 s each on 8 vCPUs (AMD EPYC).", "r²SCAN+rVV10 force constants by finite differences in VASP, 3 runs (131 to 134 atoms): 3,932 to 4,727 s each on 32 vCPUs (AMD EPYC, Intel Xeon).", "r²SCAN+rVV10 force constants by finite differences in VASP, 2 runs (2 to 3 atoms): 300 to 414 s each on 8 vCPUs (AMD EPYC)."]}